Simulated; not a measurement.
{"formula": "HfNi9Al2", "space_group": "P4/mmm", "property": "orbital make-up of the electronic states", "method": {"name": "r²SCAN, with Löwdin's projections of the states", "program": "our DFT code", "known_error": "In our tests on 61 crystals, our DFT code and VASP agreed within 0.05 eV on a centre and 1 point on a share nine times in ten, but another choice of orbitals often changes a share by 10 to 60% of itself, and typically moves a centre by 0.1 eV, or by 0.3 for an early metal's d and 0.7 for a metal's p."}, "notes": ["Our DFT code projects the states on free atoms' orbitals, made orthogonal by Löwdin's method, and our own script averages over energy, so counts and shares are approximate.", "A shell's centre is the mean energy of the middle 80% of its filled states, over all its element's atoms, and its marks are the means around their 10% and 90% points. Its count includes its share of the bonds, so a formally empty shell has one too.", "Energies are from the Fermi level, and states are counted down to −12 eV, or −17 for Hf 5d and Al 3p. A shell may have gaps between its marks, so its centre is a mean and needn't be a level. Weight in a distant band can pull a mark far out, and the centre too.", "Densities of states are of both spins, and are converged to about 5%, except beside narrow peaks and in dips. Those at the Fermi level are averaged over about 0.1 eV, so beside a steep edge they take in its tail.", "The rest of the states lies in shells that aren't named, such as most elements' outer s, or in no orbital, as between the atoms. Most metals' empty p shells aren't projected on, so their neighbours' counts and shares take in part of that weight.", "These states are calculated without spin–orbit coupling, which would split Hf 5d.", "The remaining notes are on the crystal's structure and ground state.", "r²SCAN can give a metal moments that are too large, or that the real one lacks, and can choose the wrong order."], "caution": "The crystal's structure or ground state is in some doubt; see the notes after the results.", "structure": {"cell": {"a": 3.604, "c": 10.624}, "sites": [["Hf", "1a", 0, 0, 0], ["Ni", "1c", 0.5, 0.5, 0], ["Ni", "2e", 0, 0.5, 0.5], ["Ni", "2h", 0.5, 0.5, 0.339], ["Ni", "4i", 0, 0.5, 0.1783], ["Al", "2g", 0, 0, 0.3395]], "relaxed_in": "r²SCAN", "starting_structure": "a calculated one from the Alexandria database"}, "values": {"filled_shells": {"Hf 5d": {"electrons_per_atom": 3.3, "centre_eV": -3.21, "lower_mark_eV": -5.0, "upper_mark_eV": -1.1}, "Ni 3d": {"electrons_per_atom": 8.9, "centre_eV": -2.02, "lower_mark_eV": -3.8, "upper_mark_eV": -0.7}, "Al 3p": {"electrons_per_atom": 2.4, "centre_eV": -4.3, "lower_mark_eV": -7.2, "upper_mark_eV": -1.7}}, "states_at_the_fermi_level_per_eV_per_atom": 0.59, "mean_states_per_eV_per_atom_in_ranges_from_the_fermi_level": {"−1.5 to 0 eV": 1.81, "−0.3 to 0 eV": 0.56, "0 to 0.3 eV": 0.49, "0 to 1.5 eV": 0.41}, "shares_at_the_fermi_level_percent": {"Ni 3d": 87, "Al 3p": 3, "Hf 5d": 3, "the rest": 8}, "states_at_the_fermi_level_per_eV_per_atom_of_its_element": {"Hf 5d": 0.18, "Ni 3d": 0.68, "Al 3p": 0.1}}, "ground_state": {"method": "r²SCAN", "program": "our DFT code", "energy_above_hull_meV_per_atom": 8, "magnetic_order": "ferromagnetic", "kind_of_order_is_decided_in_this_method": false}, "notes_on_the_results": {"notes": ["Within 1.5 eV of the Fermi level the density of states, per eV and atom and averaged over about 0.1 eV, is highest (2.88) at −1.35 eV. Within 1.5 eV of the Fermi level it is lowest (0.19) at +0.50 eV.", "The remaining notes are on the crystal's structure and ground state.", "The magnetic order is undecided, since the lowest states are too close to rank with confidence."]}, "run_times": {"this_property": ["Our DFT code, r²SCAN single point with density of states (12 atoms, 400 k-points, 2,268-point k-mesh for the density of states, spin-polarised): 57 s on 16 vCPUs (AMD EPYC)."]}}